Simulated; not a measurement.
{"formula": "LaMnN2", "space_group": "P1", "property": "electric field gradients and quadrupole couplings", "method": {"name": "r²SCAN", "program": "dft", "known_error": "In our tests on 74 crystals, none a known magnet or with a U, 83 quadrupole couplings lay typically 10% from the measured ones, but small ones can be far off, and in four salts with nearly degenerate d orbitals Fe's Mössbauer splittings were mostly 1.6 to 3 times too large."}, "notes": ["The gradients are for atoms at rest. Vzz is the tensor's principal value of largest size. A coupling is the size of eQVzz/h, for the isotope's tabulated quadrupole moment Q (Stone, IAEA, INDC(NDS)-0833, 2021). A site's number counts its element's sites in the structure's order.", "The gradients are those of the magnetic state, whose order, uneven filling of the orbitals or slight distortion can give a site a gradient or an asymmetry that the structure's symmetry forbids. Where it makes a site's atoms differ, the largest is given. An NQR line leaves out the hyperfine field of that order, which would split it.", "The remaining notes are on the crystal's structure and ground state.", "r²SCAN can choose the wrong magnetic order, or give one to a crystal that really has none."], "caution": "Some of these results are doubtful; see the notes after them.", "structure": {"cell": {"a": 5.552, "b": 5.556, "c": 6.54, "alpha": 89.52, "beta": 89.47, "gamma": 62.27}, "sites": [["La", "1a", 0, 0, 0], ["La", "1a", 0.3133, 0.334, 0.6733], ["La", "1a", 0.6661, 0.6887, 0.3305], ["Mn", "1a", 0.0703, 0.929, 0.4997], ["Mn", "1a", 0.2615, 0.3426, 0.1702], ["Mn", "1a", 0.6614, 0.7386, 0.8319], ["N", "1a", 0.0717, 0.2194, 0.3844], ["N", "1a", 0.1887, 0.6722, 0.31], ["N", "1a", 0.3228, 0.7999, 0.6989], ["N", "1a", 0.5382, 0.0186, 0.0497], ["N", "1a", 0.7775, 0.9306, 0.6174], ["N", "1a", 0.9824, 0.4577, 0.954]], "relaxed_in": "r²SCAN", "starting_structure": "a calculated one from the Alexandria database"}, "values": {"sites": {"La1": {"Vzz_1e21_V_per_m2": -11.9, "asymmetry": 0.41, "isotope": "139La", "quadrupole_coupling_size_MHz": 59.3, "highest_NQR_line_MHz": 12.5}, "La2": {"Vzz_1e21_V_per_m2": -9.11, "asymmetry": 0.64, "isotope": "139La", "quadrupole_coupling_size_MHz": 45.4, "highest_NQR_line_MHz": 9.31}, "La3": {"Vzz_1e21_V_per_m2": -7.87, "asymmetry": 0.58, "isotope": "139La", "quadrupole_coupling_size_MHz": 39.2, "highest_NQR_line_MHz": 8.1}, "Mn1": {"Vzz_1e21_V_per_m2": -3.58, "asymmetry": 0.83, "Vzz_axis": "at 41° to its shortest bond (to N)", "isotope": "55Mn", "quadrupole_coupling_size_MHz": 28.6, "highest_NQR_line_MHz": 7.77}, "Mn2": {"Vzz_1e21_V_per_m2": 7.16, "asymmetry": 1.0, "isotope": "55Mn", "quadrupole_coupling_size_MHz": 57.1, "highest_NQR_line_MHz": 15.1}, "Mn3": {"Vzz_1e21_V_per_m2": -6.05, "asymmetry": 0.86, "Vzz_axis": "towards a neighbouring N", "isotope": "55Mn", "quadrupole_coupling_size_MHz": 48.2, "highest_NQR_line_MHz": 13.1}, "N1": {"Vzz_1e21_V_per_m2": 2.07, "asymmetry": 0.29, "isotope": "14N", "quadrupole_coupling_size_MHz": 1.03, "highest_NQR_line_MHz": 0.844}, "N2": {"Vzz_1e21_V_per_m2": -0.89, "asymmetry": 0.58, "isotope": "14N", "quadrupole_coupling_size_MHz": 0.44, "highest_NQR_line_MHz": 0.394}, "N3": {"Vzz_1e21_V_per_m2": 1.75, "asymmetry": 0.8, "isotope": "14N", "quadrupole_coupling_size_MHz": 0.866, "highest_NQR_line_MHz": 0.822}, "N4": {"Vzz_1e21_V_per_m2": 1.26, "asymmetry": 0.55, "isotope": "14N", "quadrupole_coupling_size_MHz": 0.625, "highest_NQR_line_MHz": 0.555}, "N5": {"Vzz_1e21_V_per_m2": 1.3, "asymmetry": 0.15, "isotope": "14N", "quadrupole_coupling_size_MHz": 0.645, "highest_NQR_line_MHz": 0.508}, "N6": {"Vzz_1e21_V_per_m2": 1.27, "asymmetry": 0.58, "isotope": "14N", "quadrupole_coupling_size_MHz": 0.628, "highest_NQR_line_MHz": 0.562}}}, "ground_state": {"method": "r²SCAN", "program": "dft", "energy_above_hull_meV_per_atom": 29, "magnetic_order": "antiferromagnetic"}, "notes_on_the_results": {"notes": ["By Löwdin's projections, Mn1's d orbitals hold 5.42 electrons, and dxy + dx²−y² − (dxz + dyz)/2 − dz² is +0.02, with z along the axis of Vzz; Mn2's d orbitals hold 5.40 electrons, and dxy + dx²−y² − (dxz + dyz)/2 − dz² is +0.05, with z along the axis of Vzz; Mn3's d orbitals hold 5.40 electrons, and dxy + dx²−y² − (dxz + dyz)/2 − dz² is +0.03, with z along the axis of Vzz. These counts move charge from anions to cations, so they compare only between sites with like neighbours, and to about 0.03 electron. A positive imbalance makes Vzz more positive, but uneven p orbitals, which aren't counted, often outweigh it.", "Where the asymmetry is near 1, Vzz's sign and axis say little.", "The remaining notes are on the crystal's structure and ground state.", "The crystal's structure is within 0.1 Å of space group C2.", "The crystal's relaxation began in space group P3_121 with 12 atoms in the primitive cell, and didn't keep that symmetry.", "The crystal lies 29 meV per atom above another structure of this formula, one from our own calculations in space group Pmmn.", "Against the structure on which the magnetic orders were first compared, the lowest one's relaxation strains the crystal by up to 2.7% and shifts atoms by up to 0.18 Å.", "Without a U, the gap in r²SCAN of a compound with moments on an open d shell can be several times too narrow."]}, "run_times": {"this_property": ["r²SCAN single point with electric field gradients (24 atoms, 120 k-points, spin-polarised): 2.9 min on 16 vCPUs (Intel Xeon).", "r²SCAN single point (24 atoms, 120 k-points, spin-polarised): 3.4 min on 16 vCPUs (Intel Xeon).", "Together these used 1.7 vCPU-hours."]}}